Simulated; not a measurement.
{"formula": "KPHSe3", "space_group": "C2/m", "property": "band gap", "method": {"name": "HSE06, without phonons or spin–orbit coupling, but for the values that name the coupling", "program": "dft", "known_error": "In our tests on 150 semiconductors to which it gave 1 to 4 eV, HSE06 missed the measured gap by 0.3 eV on average, and was up to about 1 eV too narrow in ionic ones."}, "notes": ["Coordinates of k are in the reciprocal axes of the conventional cell."], "values": {"band_gap_eV": 1.82, "gap_type": "indirect", "valence_top_at": "zone-boundary point k = (0, 0, 0.5)", "conduction_bottom_at": "Γ", "least_direct_gap_eV": 1.94, "least_direct_gap_at": "Γ", "band_gap_with_spin_orbit_eV": 1.82}, "structure": {"cell": {"a": 12.381, "b": 7.344, "c": 6.916, "beta": 108.1}, "sites": [["K", "4i", 0.1966, 0, 0.6968], ["P", "4i", 0.4725, 0, 0.3277], ["H", "4g", 0, 0.265, 0], ["Se", "4i", 0.2915, 0, 0.2089], ["Se", "8j", 0.058, 0.2522, 0.2668]], "relaxed_in": "r²SCAN+rVV10", "starting_structure": "a calculated one from the Alexandria database"}, "ground_state": {"method": "r²SCAN+rVV10", "program": "dft", "energy_above_hull_meV_per_atom": 13, "band_gap_eV": 1.25, "magnetic_order": "none"}, "notes_on_the_results": {"notes": ["Spin–orbit coupling doesn't change the gap in r²SCAN on this structure, and so is taken not to change HSE06's."]}, "run_times": {"this_property": ["HSE06 single point with band energies (12 atoms, 60 k-points, bands at 3 k-points): 14 s on 16 vCPUs (AMD EPYC).", "r²SCAN single point, 2 runs (12 atoms): 6 s (30 k-points) and 17 s (135 k-points) on 4 vCPUs (AMD EPYC).", "r²SCAN single point with band energies (12 atoms, 30 k-points, bands at 76 k-points): 5 s on 16 vCPUs (AMD EPYC).", "r²SCAN single point with band energies, 2 runs (12 atoms, 30 k-points): 6 s (bands at 11 k-points) and 13 s (bands at 22 k-points) on 4 vCPUs (AMD EPYC).", "r²SCAN+SOC single point with band energies (12 atoms, 30 k-points, with a search for the band edges over many further k-points): 9 s on 16 vCPUs (AMD EPYC).", "Together these used 10 vCPU-minutes.", "Of these, the runs added for a study of the band edges with spin–orbit coupling (methods run: r²SCAN, r²SCAN+SOC) used 6.5 vCPU-minutes.", "A calculation may also rest on runs that weren't added for it."]}}